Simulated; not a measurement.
{"formula": "ScHf2Ga2", "space_group": "P4/mbm", "property": "orbital make-up of the electronic states", "method": {"name": "r²SCAN, with Löwdin's projections of the states", "program": "our DFT code", "known_error": "In our tests on 61 crystals, our DFT code and VASP agreed within 0.05 eV on a centre and 1 point on a share nine times in ten, but another choice of orbitals often changes a share by 10 to 60% of itself, and typically moves a centre by 0.1 eV, or by 0.3 for an early metal's d and 0.7 for a metal's p."}, "notes": ["Our DFT code projects the states on free atoms' orbitals, made orthogonal by Löwdin's method, and our own script averages over energy, so counts and shares are approximate.", "A shell's centre is the mean energy of the middle 80% of its filled states, over all its element's atoms, and its marks are the means around their 10% and 90% points. Its count includes its share of the bonds, so a formally empty shell has one too.", "Energies are from the Fermi level, and states are counted down to −17 eV. A shell may have gaps between its marks, so its centre is a mean and needn't be a level. Weight in a distant band can pull a mark far out, and the centre too.", "Densities of states are of both spins, and are converged to about 5%, except beside narrow peaks and in dips. Those at the Fermi level are averaged over about 0.1 eV, so beside a steep edge they take in its tail.", "The rest of the states lies in shells that aren't named, such as most elements' outer s, or in no orbital, as between the atoms. Most metals' empty p shells aren't projected on, so their neighbours' counts and shares take in part of that weight.", "The d shell of Sc is wide enough to take in part of the neighbours' states, so its weight in the filled states and at the Fermi level can be too high.", "These states are calculated without spin–orbit coupling, which would split Hf 5d."], "caution": "The crystal's structure or ground state is in some doubt; see the notes after the results.", "structure": {"cell": {"a": 7.188, "c": 3.76}, "sites": [["Sc", "2a", 0, 0, 0], ["Hf", "4h", 0.1752, 0.6752, 0.5], ["Ga", "4g", 0.3762, 0.8762, 0]], "relaxed_in": "r²SCAN", "starting_structure": "a calculated one from the Alexandria database"}, "values": {"filled_shells": {"Sc 3d": {"electrons_per_atom": 1.7, "centre_eV": -1.28, "lower_mark_eV": -4.4, "upper_mark_eV": -0.1}, "Hf 5d": {"electrons_per_atom": 3.0, "centre_eV": -1.68, "lower_mark_eV": -5.4, "upper_mark_eV": -0.3}, "Ga 4s": {"electrons_per_atom": 1.1, "centre_eV": -6.79, "lower_mark_eV": -8.8, "upper_mark_eV": -3.6}, "Ga 4p": {"electrons_per_atom": 2.5, "centre_eV": -2.44, "lower_mark_eV": -5.9, "upper_mark_eV": -0.8}}, "states_at_the_fermi_level_per_eV_per_atom": 0.69, "mean_states_per_eV_per_atom_in_ranges_from_the_fermi_level": {"−1.5 to 0 eV": 0.88, "−0.3 to 0 eV": 0.74, "0 to 0.3 eV": 0.88, "0 to 1.5 eV": 0.62}, "shares_at_the_fermi_level_percent": {"Hf 5d": 52, "Sc 3d": 34, "Ga 4p": 8, "the rest": 6}, "states_at_the_fermi_level_per_eV_per_atom_of_its_element": {"Sc 3d": 1.17, "Hf 5d": 0.9, "Ga 4s": 0.007, "Ga 4p": 0.14}}, "ground_state": {"method": "r²SCAN", "program": "our DFT code", "energy_above_hull_meV_per_atom": 55, "magnetic_order": "ferromagnetic"}, "notes_on_the_results": {"notes": ["Within 1.5 eV of the Fermi level the density of states, per eV and atom and averaged over about 0.1 eV, is highest (1.13) at −0.90 eV. It stays above half of that from −2.18 to +0.83 eV, which reaches beyond those 1.5 eV. Within 1.5 eV of the Fermi level it is lowest (0.32) at the upper end of that range.", "The remaining notes are on the crystal's structure and ground state.", "DFT often gives a metal weak moments that the real one lacks, so this one's may not be real."]}, "run_times": {"this_property": ["Our DFT code, r²SCAN single point with density of states (10 atoms, 250 k-points, 1,458-point k-mesh for the density of states, spin-polarised): 48 s on 16 vCPUs (AMD EPYC)."]}}